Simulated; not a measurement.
{"formula": "CaB12H12", "space_group": "C2/c", "property": "Seebeck coefficient against doping and temperature", "of": {"carriers": "electrons"}, "method": {"name": "Boltzmann equation at a constant relaxation time, on HSE06's bands with spin–orbit coupling", "program": "The DFT code and BoltzTraP2 26.3.1", "known_error": "In our only tests with gaps over 1 eV in r²SCAN, on three oxides and TiCoSb, whose gaps reach 2.2 eV, it fell short of all 14 measured coefficients, typically by a third. Our tests had bands that were fitted to HSE06's levels at fewer k-points. Our checks add no k-points between the lines that a note describes, so a value can occasionally be off by several times what they show, above all where many bands cross near an edge, as in a supercell."}, "notes": ["Each mass is that of one parabolic band with as many electrons and the same conductivity or Seebeck coefficient.", "The values without an axis are for grains of all orientations side by side. In so low a symmetry the axes are the conductivity's principal ones, which are found anew at each doping and temperature.", "While one sign of carrier conducts, the coefficient depends on how the relaxation time changes with energy, and not on its length. The second set of values has scattering in proportion to the density of states, which in doped crystals missed measurements by more, nearly always falling short, and sometimes had the wrong sign.", "The highest power factor is sought among the dopings of 10¹⁷ to 10²¹ per cm³ that give the coefficient the carriers' own sign, and leave the Fermi level within 0.5 eV of the gap.", "Doping only moves the Fermi level in the static crystal's bands, which is crude at 10²¹ per cm³. Phonon drag and polarons are left out, and whether the crystal can be so doped or so heated isn't calculated.", "The remaining notes are on the crystal's structure and ground state.", "The gap in r²SCAN is typically 20 to 30% too narrow, by our tests."], "values": {"net_doping_per_cm3": [1e+18, 1e+19, 1e+20, 1e+21], "seebeck_coefficient_microvolt_per_K": {"300 K": [-434, -242, -86, -22], "600 K": [-527, -330, -150, -50], "900 K": [-587, -390, -203, -79]}, "seebeck_coefficient_with_scattering_by_density_of_states_microvolt_per_K": {"300 K": [-386, -196, -51, 43], "600 K": [-471, -275, -98, 39], "900 K": [-522, -325, -137, 19]}, "seebeck_coefficient_by_axis_microvolt_per_K": {"best conducting": {"300 K": [-437, -244, -89, -19], "600 K": [-532, -336, -156, -41], "900 K": [-591, -394, -206, -67]}, "second": {"300 K": [-432, -240, -83, -34], "600 K": [-522, -326, -146, -68], "900 K": [-585, -388, -203, -97]}, "third": {"300 K": [-433, -240, -84, -16], "600 K": [-523, -326, -146, -49], "900 K": [-582, -385, -198, -82]}}, "conductivity_over_relaxation_time_1e18_per_ohm_m_s": {"300 K": [0.043, 0.43, 4.0, 21], "600 K": [0.04, 0.39, 3.7, 20], "900 K": [0.034, 0.34, 3.1, 17]}, "conductivity_over_relaxation_time_by_axis_1e18_per_ohm_m_s": {"best conducting": {"300 K": [0.056, 0.56, 5.3, 33], "600 K": [0.053, 0.53, 5.0, 29], "900 K": [0.046, 0.46, 4.3, 24]}, "second": {"300 K": [0.038, 0.38, 3.4, 17], "600 K": [0.034, 0.34, 3.1, 16], "900 K": [0.029, 0.28, 2.6, 15]}, "third": {"300 K": [0.036, 0.36, 3.2, 14], "600 K": [0.032, 0.32, 2.9, 14], "900 K": [0.027, 0.27, 2.4, 13]}}, "fermi_level_above_the_conduction_band_bottom_eV": {"300 K": [-0.07, 0.0, 0.11, 0.41], "600 K": [-0.19, -0.07, 0.09, 0.37], "900 K": [-0.34, -0.16, 0.04, 0.33]}, "conductivity_mass_in_electron_masses": {"300 K": [0.65, 0.65, 0.71, 1.3], "600 K": [0.71, 0.71, 0.77, 1.4], "900 K": [0.83, 0.84, 0.9, 1.6]}, "seebeck_mass_in_electron_masses": {"300 K": [0.63, 0.63, 0.65, 0.74], "600 K": [0.65, 0.65, 0.66, 0.85], "900 K": [0.69, 0.69, 0.71, 0.92]}, "highest_power_factor_over_relaxation_time_1e10_W_per_m_K2_s": {"300 K": 3.2, "600 K": 8.4, "900 K": 14}, "doping_at_that_power_factor_per_cm3": {"300 K": 4e+19, "600 K": 1e+20, "900 K": 2e+20}, "seebeck_coefficient_at_that_power_factor_microvolt_per_K": {"300 K": -134, "600 K": -145, "900 K": -150}, "gap_of_these_bands_eV": 6.38}, "structure": {"cell": {"a": 6.923, "b": 12.484, "c": 10.692, "beta": 90.61}, "sites": [["Ca", "4e", 0, 0.1703, 0.25], ["B", "8f", 0.0371, 0.163, 0.9066], ["B", "8f", 0.083, 0.0486, 0.8133], ["B", "8f", 0.0837, 0.2783, 0.8137], ["B", "8f", 0.1558, 0.2337, 0.6639], ["B", "8f", 0.1586, 0.0917, 0.6622], ["B", "8f", 0.2306, 0.163, 0.7995], ["H", "8f", 0.0679, 0.1628, 0.0167], ["H", "8f", 0.1055, 0.3378, 0.1625], ["H", "8f", 0.1448, 0.3599, 0.8573], ["H", "8f", 0.1481, 0.0309, 0.3612], ["H", "8f", 0.2297, 0.4575, 0.3987], ["H", "8f", 0.2347, 0.2155, 0.3988]], "relaxed_in": "r²SCAN", "starting_structure": "a calculated one from the Materials Project"}, "ground_state": {"method": "r²SCAN", "program": "dft", "energy_above_hull_meV_per_atom": 0, "magnetic_order": "none"}, "notes_on_the_results": {"notes": ["HSE06's levels were calculated at every k-point. A rough fit to them, from r²SCAN's bands, served only to choose the first of those k-points.", "The bands have a gap of 6.38 eV, against a gap of 5.54 eV in r²SCAN with spin–orbit coupling.", "Within 0.3 eV of their bottom, the conduction bands have minima at Γ (one valley).", "The sums count the calculated bands' states within 1.2 eV of the band edges, with BoltzTraP2's limit on the Fermi function's argument (fd._FD_XMAX) set to 60. For the second set, our script finds the mean squared velocity at each energy in bins of 0.005 meV, on up to eight randomly shifted k-meshes.", "BoltzTraP2 interpolated the bands from 340 k-points that symmetry leaves distinct, and misses further points near the edges by about 2 meV. The crystal's lattice planes lie up to 10.7 Å apart, so each k-point near a band edge was put on a line of 12 across the zone, at right angles to those planes. As a check, the sums were repeated with lines of half as many, and with a Fourier series that is smoother from one line to the next, each time with other random shifts. That changes the given tables of Seebeck coefficients and conductivities by 3% or less, with a coefficient's size taken as at least 86 μV/K and at most 500."]}, "run_times": {"this_property": ["r²SCAN+SOC single point with band energies, 5 runs (50 atoms, 24 k-points): from 14 s (bands at 6 k-points) to 69 s (bands at 96 k-points) on 16 vCPUs (AMD EPYC), summing to 2.8 min.", "Gaussian-process model of a hybrid's correction to the bands, 4 runs: 2 to 3 s each on 4 vCPUs (Intel Xeon), summing to 9 s.", "HSE06+SOC single point with band energies, 3 runs (50 atoms, 12 k-points, light settings): from 92 s (bands at 12 k-points) to 1.9 min (bands at 18 k-points) on 32 vCPUs (AMD EPYC), summing to 5.3 min.", "HSE06+SOC single point with band energies, 5 runs (50 atoms, 12 k-points, light settings): from 14 min (bands at 65 k-points) to 24 min (bands at 83 k-points) on 32 vCPUs (Intel Xeon), summing to 97 min.", "BoltzTraP2, band interpolation and Boltzmann transport, 3 runs (50 atoms, 26 bands): from 32 s (340 irreducible k-points) to 47 s (238 irreducible k-points) on 4 vCPUs (AMD EPYC), summing to 1.9 min.", "BoltzTraP2, band interpolation and search for valleys (50 atoms, 26 bands, 86 irreducible k-points): 3 s on 4 vCPUs (AMD EPYC).", "Together these used 56 vCPU-hours."]}}